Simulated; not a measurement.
{"formula": "TiBi2", "space_group": "Fddd", "property": "plasma frequency and Fermi velocity", "method": {"name": "r²SCAN", "program": "The DFT code and BoltzTraP2 26.3.1", "known_error": "In our tests on 28 metals, its plasma frequencies missed the measured ones by 13% in the median and were mostly too high, most of all in the magnets Fe and FeSn, at 1.7 and 2.6 times the measured."}, "notes": ["BoltzTraP2 interpolated the bands from 2346 irreducible k-points. The sums over the Fermi surface are at 300 K, without spin–orbit coupling. The plasma frequency is Drude's, unscreened. All electrons are taken to have one mean free path λ, which isn't calculated. Correlations that make electrons heavier are left out."], "values": {"plasma_frequency_eV": 2.19, "rms_fermi_velocity_1e5_m_per_s": 3.33, "resistivity_times_mean_free_path_1e-16_ohm_m2": 36.8, "lowest_plasma_frequency_eV": 2.11, "highest_plasma_frequency_eV": 2.27, "resistivity_times_mean_free_path_along_best_axis_1e-16_ohm_m2": 34.6, "resistivity_times_mean_free_path_along_worst_axis_1e-16_ohm_m2": 38.5}, "structure": {"origin_choice": 2, "cell": {"a": 5.798, "b": 10.242, "c": 19.638}, "sites": [["Ti", "16g", 0.125, 0.125, 0.2513], ["Bi", "16f", 0.125, 0.292, 0.125], ["Bi", "16g", 0.125, 0.125, 0.5467]], "relaxed_in": "r²SCAN", "starting_structure": "a calculated one from the Open Quantum Materials Database"}, "ground_state": {"method": "r²SCAN", "program": "dft", "energy_above_hull_meV_per_atom": 2, "magnetic_order": "none"}, "notes_on_the_results": {"notes": ["The plasma frequency is 2.27 eV along a, 2.17 along b and 2.11 along c, with a root mean square of 2.19.", "The resistivity times λ is 34.6 × 10⁻¹⁶ Ω m² along a, 37.4 along c and 38.5 along b, with a harmonic mean of 36.8."]}, "run_times": {"this_property": ["r²SCAN single point with band energies, 10 runs (12 atoms, 160 k-points): from 15 s (bands at 65 k-points) to 2.0 min (bands at 903 k-points) on 16 vCPUs, summing to 7.4 min.", "BoltzTraP2, band interpolation and Boltzmann transport, 5 runs (12 atoms, 6 bands): from 3 s (65 irreducible k-points) to 44 s (2,346 irreducible k-points) on 4 vCPUs (AMD EPYC), summing to 63 s.", "Together these used 2.1 vCPU-hours."]}}